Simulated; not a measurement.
{"formula": "YCoRu2C", "space_group": "P4/mmm", "property": "plasma frequency and Fermi velocity", "method": {"name": "r²SCAN", "program": "The DFT code and BoltzTraP2 26.3.1", "known_error": "In our tests on 28 metals, its plasma frequencies missed the measured ones by 13% in the median and were mostly too high, most of all in the magnets Fe and FeSn, at 1.7 and 2.6 times the measured."}, "notes": ["BoltzTraP2 interpolated the bands from 936 irreducible k-points. The sums over the Fermi surface are at 300 K, without spin–orbit coupling. The plasma frequency is Drude's, unscreened. All electrons are taken to have one mean free path λ, which isn't calculated. Correlations that make electrons heavier are left out.", "These are the figures of the magnetic order that is given, and can change much with that order.", "The remaining notes are on the crystal's structure and ground state.", "r²SCAN puts the magnetic metals Cr, Fe and Co too low in energy beside many of their compounds, so one that has been made can seem unstable, most of all where that element is among its competing phases.", "r²SCAN can give a metal moments that are too large, or that the real one lacks, and can choose the wrong order."], "structure": {"cell": {"a": 4.161, "c": 3.918}, "sites": [["Y", "1a", 0, 0, 0], ["Co", "1c", 0.5, 0.5, 0], ["Ru", "2e", 0, 0.5, 0.5], ["C", "1d", 0.5, 0.5, 0.5]], "relaxed_in": "r²SCAN", "starting_structure": "a calculated one from the Alexandria database"}, "values": {"plasma_frequency_eV": 3.29, "rms_fermi_velocity_1e5_m_per_s": 3.71, "resistivity_times_mean_free_path_1e-16_ohm_m2": 19.3, "lowest_plasma_frequency_eV": 3.2, "highest_plasma_frequency_eV": 3.47, "resistivity_times_mean_free_path_along_best_axis_1e-16_ohm_m2": 16.7, "resistivity_times_mean_free_path_along_worst_axis_1e-16_ohm_m2": 21.0}, "ground_state": {"method": "r²SCAN", "program": "dft", "energy_above_hull_meV_per_atom": 74, "magnetic_order": "antiferromagnetic"}, "notes_on_the_results": {"notes": ["The plasma frequency is 3.20 eV in the ab plane and 3.47 along c, with a root mean square of 3.29. On their own k-mesh, these sums have 0.41 states per eV and atom at the Fermi level.", "The resistivity times λ is 21.0 × 10⁻¹⁶ Ω m² in the ab plane and 16.7 along c, with a harmonic mean of 19.3."]}, "run_times": {"this_property": ["r²SCAN single point with band energies, 8 runs (10 atoms, 648 k-points, spin-polarised): from 15 s (bands at 165 k-points) to 48 s (bands at 320 k-points) on 16 vCPUs, summing to 4.2 min.", "BoltzTraP2, band interpolation and Boltzmann transport, 4 runs (10 atoms, 12 bands): from 6 s (165 irreducible k-points) to 18 s (936 irreducible k-points) on 4 vCPUs (AMD EPYC), summing to 39 s.", "Together these used 69 vCPU-minutes."]}}